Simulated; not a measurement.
{"formula": "BaAl(BO3)F2", "space_group": "P-62c", "property": "relaxed structure and formation energy", "method": {"name": "r²SCAN", "program": "dft", "known_error": "On oxides and halides in our tests, it missed measured formation enthalpies by 0.07 eV per atom and volumes by 1% on average. Its competing phases and elements may have used any of our builds. Put on one zero, their energies agreed within 0.13 meV per atom in nine of ten, but about one magnetic run in fifty ended in another state."}, "notes": ["A learned potential took the relaxation's first steps, and DFT finished it. No distortion of lower symmetry was looked for, except any that an order of spins or orbitals brings, so the crystal may be unstable against one.", "The hull is built from a list of measured and predicted phases of these elements, in the same method. Most of those were relaxed by a learned potential and then loosely by DFT, which in a few left the potential's cell as it was.", "The gap in r²SCAN is typically 20 to 30% too narrow, by our tests."], "values": {"formation_energy_eV_per_atom": -3.451, "energy_above_hull_meV_per_atom": 0, "cohesive_energy_eV_per_atom": 6.21, "band_gap_eV": 7.2, "gap_is_direct": false, "least_direct_gap_eV": 7.35, "density_g_per_cm3": 4.47, "volume_Å3_per_atom": 12.11, "magnetic_order": "none", "dimensions_of_bonding": 3, "is_polar": false, "nearest_neighbours_Å": {"B–O": 1.37, "Al–O": 1.79, "Al–F": 1.84, "Ba–F": 2.87}, "neighbours": {"Ba": "6 F at 2.87 Å and 6 O at 2.93 Å", "Al": "3 O at 1.79 Å and 2 F at 1.84 Å [AlO₃F₂ trigonal bipyramid]", "B": "3 O at 1.37 Å", "O": "1 B at 1.37 Å, 1 Al at 1.79 Å (B–O–Al 126°) and 2 Ba at 2.93 Å", "F": "1 Al at 1.84 Å and 3 Ba at 2.87 Å"}, "shortest_distances_of_other_pairs_Å": {"Ba–Al": 3.67}, "lowest_mixture_of_other_formulas": [{"formula": "Al6(BO3)5F3", "space_group": "P6_3/m", "share_of_atoms": 0.349, "formation_energy_eV_per_atom": -3.122, "structure_is_from": "the Materials Project"}, {"formula": "BaF2", "space_group": "Fm-3m", "share_of_atoms": 0.294, "formation_energy_eV_per_atom": -4.183, "structure_is_from": "the Materials Project"}, {"formula": "Ba3B6O11F2", "space_group": "P2_1", "share_of_atoms": 0.199, "formation_energy_eV_per_atom": -3.041, "structure_is_from": "the Materials Project"}, {"formula": "Al5O6(BO3)", "space_group": "Cmc2_1", "share_of_atoms": 0.158, "formation_energy_eV_per_atom": -3.2, "structure_is_from": "the Materials Project"}], "energy_above_that_mixture_meV_per_atom": -21}, "measured": ["Measured at 296 K, in space group P-6: a = 4.888 Å and c = 9.403 Å (Hu et al., Zeitschrift für Kristallographie - New Crystal Structures, 2003; COD 8100293). The relaxed volume is 0.4% smaller. The relaxed crystal is more symmetric than the measured one: its cell's shape differs by strains of up to 0.2%, and its atoms are displaced by up to 0.09 Å.", "The measured optical gap is 7.51 eV, at an unstated temperature, from the ultraviolet absorption edge, on a single crystal, for the crystal whose published structure has space group P-6 (Sasaki et al., Grant-in-Aid for Scientific Research (B) 14350034, 2003).", "Measured: optical gap 7.52 eV (UV absorption edge).", "Measured on BaAlBO3F2 (P63/m): volume 12.12 Å³/atom (diffraction)."], "structure": {"cell": {"a": 4.887, "c": 9.373}, "sites": [["Ba", "2a", 0, 0, 0], ["Al", "2c", "1/3", "2/3", 0.25], ["B", "2d", "2/3", "1/3", 0.25], ["O", "6h", 0.3829, 0.0555, 0.25], ["F", "4f", "1/3", "2/3", 0.0538]], "relaxed_in": "r²SCAN", "before_relaxation": {"source": "a measured one from the Crystallography Open Database", "space_group": "P-6", "cell": {"a": 4.888, "c": 9.403}, "sites": [["Ba", "2g", 0, 0, 0.2503], ["Al", "1c", "1/3", "2/3", 0], ["Al", "1f", "2/3", "1/3", 0.5], ["B", "1d", "1/3", "2/3", 0.5], ["B", "1e", "2/3", "1/3", 0], ["O", "3j", 0.3806, 0.0567, 0], ["O", "3k", 0.0575, 0.3825, 0.5], ["F", "2h", "1/3", "2/3", 0.1862], ["F", "2i", "2/3", "1/3", 0.2962]]}}, "notes_on_the_results": {"notes": ["The crystal's relaxation began in space group P-6 with 16 atoms in the primitive cell, and ended within 0.03 Å of the higher symmetry of space group P-62c.", "Through its 6 O and 6 F, Ba shares faces with 2 Ba, edges with 6 Ba and 6 Al, and corners with 6 B. Through its 3 O and 2 F, Al shares edges with 6 Ba, and corners with 3 B. Through its 3 O, B shares corners with 6 Ba and 3 Al.", "The formation energy is relative to bcc Ba, fcc Al, α-rhombohedral B, O₂ molecules and F₂ molecules.", "Another structure of this formula, one from the Materials Project in space group P6_3/m, is level with the crystal, and has nearly the same volume.", "The relaxed crystal is itself among the listed phases, one from the Materials Project, and the Materials Project or the COD lists a sample in its space group.", "No moments survive from a start with parallel spins.", "The band gap is indirect, from H to Γ. The least direct gap lies at Γ."]}, "run_times": {"relaxation_and_ground_state": ["r²SCAN single point, 2 runs (16 atoms): 10 s (75 k-points, spin-polarised) and 12 s (256 k-points) on 4 vCPUs (AMD EPYC).", "r²SCAN relaxation (16 atoms, 75 k-points, 7 steps): 16 s on 4 vCPUs (AMD EPYC).", "r²SCAN single point with band energies, 2 runs (16 atoms, 75 k-points): 14 s (bands at 27 k-points) and 16 s (bands at 57 k-points) on 4 vCPUs (AMD EPYC).", "Together these used 4.5 vCPU-minutes."]}}